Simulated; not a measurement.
{"title": "CH₃* + H* → CH₄(g), at two neighbouring top atoms (C–CH₃ and C–H) on otherwise H-covered 4H-SiC(000-1)", "sort": "recombinative desorption", "process": "epitaxy on 4H-SiC from the vapour, or its doping, pretreatment or contamination", "equation": "CH₃* + H* → CH₄(g)", "surface": "H-covered 4H-SiC(000-1): the face that ends in C. Each dangling bond bears H, except at the reacting site. The site is two neighbouring top atoms (C and C), of which the first bears CH₃ and the second H. In the equation, * marks a group on the surface.", "series": [{"series": "recombinative desorption, as the reaction changes (crystal: 4H-SiC; face: (000-1); cover of the other sites: H; site: two neighbouring top atoms)", "what_changes": "the reaction", "here": "CH₃* + H* → CH₄(g), at two neighbouring top atoms (C–CH₃ and C–H)"}, {"series": "recombinative desorption, as the crystal changes (reaction: CH₃* + H* → CH₄(g); face: (000-1); cover of the other sites: H; site: two neighbouring top atoms)", "what_changes": "the crystal", "here": "4H-SiC, at two neighbouring top atoms (C–CH₃ and C–H)"}, {"series": "recombinative desorption, as the face changes (reaction: CH₃* + H* → CH₄(g); crystal: 4H-SiC; cover of the other sites: H)", "what_changes": "the face", "here": "(000-1), at two neighbouring top atoms (C–CH₃ and C–H)"}], "method": {"slab": "The slab has 8 atomic layers, and was built at the bulk's r²SCAN+rVV10 lattice constants. Its lowest two layers are held, as is the underside's ending of H. The top's reconstruction and cover were chosen, and weren't tested against others. For this record DFT relaxed all but the 36 held atoms of the slab's 123 (Si₄₈C₄₉H₂₆), in a periodic cell of 10.65 by 10.65 Å at 120° (0.98 nm²) that is 27.5 Å high. Any DFT that went into making the slab beforehand, as for its lattice constants, was done in our DFT code, another plane-wave PAW code.", "dft": "Plane-wave PAW DFT in VASP 6.6.1, with a cutoff of 500 eV, a 2×2 mesh of k-points shifted from Γ by 0.5 and 0.5 of a step, Gaussian smearing of 0.02 eV and a dipole correction. Each gas is one molecule in a box, at the same cutoff. The PAW datasets are VASP's C_GW_new, H_GW and Si, whose projectors are applied in real space on slabs. Structures were converged on r²SCAN+rVV10's own forces, to 0.03 eV/Å unless a doubt says otherwise, by our optimiser, in which a learned potential only chooses the next point. Each energy is then a single point from a fresh start, with its total moment held at a whole number. Where a closed shell on a slab had orbitals that polarise easily, or a narrow gap, a start with opposed moments was tried too, and a triplet if that won, if the gap was narrow or, in r²SCAN+rVV10, if one atom had filled and empty levels close together. A molecule with a small gap was tried at other total moments. Other methods began from r²SCAN+rVV10's moments, and on a slab kept an open shell's total. The lowest state is given, and that search can miss a lower one. The values in HSE06-D3(BJ), rev-vdW-DF2 and RPBE are such single points on r²SCAN+rVV10's structures, and not those methods' own minima or saddles. RPBE has no dispersion term, so can put a state that dispersion binds, as it does a large adsorbed molecule, far too high. Short launches in RPBE start each run, seed its spins, and print the charges of r²SCAN+rVV10's orbitals, which they then hold still. Their energies and forces, of which VASP can warn, aren't used.", "search": "Paths were searched with the potential PET-MAD (PET-MAD-S 1.6, learned from r²SCAN without spin), with D3(BJ) added. From 1 choice of reacting atoms it relaxed 95 poses with the bonds half made, tried to climb from 2 of them to saddles, and drove the bonds from 10 other starts, and found 10 paths, repeats included. One of the lowest paths was then tried in DFT. Each saddle has a negative curvature in DFT, and was followed down on both sides. A lower path, or another reaction altogether, may exist.", "zero_point_terms": "They are harmonic, from the vibrations of 12 atoms at and around the reacting bonds, with all the others held. Each is for r²SCAN+rVV10's own states, and needn't suit a method whose value is between others. DFT's are from central differences of 0.03 Å, which soften the turning of an X–H, so that a free H₂'s or HF's reads up to about 200i cm⁻¹. "}, "known_errors": ["This sort of step missed our check against measurements. Against 6 measured barriers to the desorption of H₂ from Si, Ge and diamond, and of HCl and HBr from Ge, with zero-point terms added and the lowest of our mechanisms for each, r²SCAN+rVV10 was off by 0.33 eV on average (15% of their mean size), and too high in 4. On the same structures the error was 0.34 eV (15%) in HSE06-D3(BJ), 0.43 eV (19%) in rev-vdW-DF2, 0.49 eV (21%) in RPBE. Of 8 differences over 0.3 eV between those cases, r²SCAN+rVV10 had the right sign in 8, and was off by 0.63 eV (39%) on average. Most of the references rest on desorption peaks with an assumed prefactor, and are uncertain by about 15%. The largest misses, on diamond, are each for one mechanism. These checks, and any counts of repeated searches, are from calculations in our DFT code, another code. On our DFT code's structures for 81 cases, VASP's barriers and energies differed from that code's by a mean 0.016 eV in r²SCAN+rVV10 (1.4% of their mean size), by 0.009 eV or less in HSE06-D3(BJ) and RPBE (under 1%), and by 0.031 eV in rev-vdW-DF2 (3%). In the 38 quickest of 64 cases that were repeated whole, r²SCAN+rVV10's values differed by a median 0.013 eV (1%). But three of those searches ended with another path or site, and had values up to fourfold, or 1.5 eV, apart.", "In 94 random steps of this kind, a second search with two to four times the tries found a path more than 0.1 eV lower, or one with no barrier, in 6, where barriers averaged 1.0 eV. Six slower ones hadn't ended, and neither search can find a mechanism that wasn't among its routes.", "In our DFT code, a finer k-mesh moved barriers and reaction energies by under 0.01 eV on average (under 1%), and by 0.17 eV at most.", "Energies are electronic ones, extrapolated to no smearing, with no zero-point, thermal or entropy terms and no spin–orbit coupling. They hold for this slab and coverage, and the slab's size wasn't varied for this case."], "doubts": ["Some of these results are doubtful; see the notes after them."], "reacting_bonds": {"site_and_mechanism": "the two groups join and leave", "bonds_to_form": ["C120–H119"], "bonds_to_break": ["C6–C120", "C1–H119"]}, "outcome": "One saddle was found on the path.", "values": [{"quantity": "barrier, for a part of the step", "definition": "The energy of the saddle less that of the surface before the step.", "eV": {"r²SCAN+rVV10": 3.78, "HSE06-D3(BJ)": 4.04, "rev-vdW-DF2": 3.91, "RPBE": 3.58}, "agreement": "The slab's 3 methods with dispersion span 0.26 eV, or 7% of r²SCAN+rVV10's value.", "zero_point_term_to_add_eV": {"r²SCAN+rVV10": -0.28}}, {"quantity": "reverse barrier, for a part of the step", "definition": "The energy of the saddle less that of the path's end.", "eV": {"r²SCAN+rVV10": 0.61, "HSE06-D3(BJ)": 0.64, "rev-vdW-DF2": 0.56, "RPBE": 0.71}, "agreement": "The slab's 3 methods with dispersion span 0.08 eV, or 13% of r²SCAN+rVV10's value.", "zero_point_term_to_add_eV": {"r²SCAN+rVV10": -0.14}}, {"quantity": "reaction energy", "definition": "The energy of the products apart less that of the surface before the step. It's negative where the step releases energy. The surface after is the lowest of 2 relaxed forms.", "eV": {"r²SCAN+rVV10": 3.32, "HSE06-D3(BJ)": 3.59, "rev-vdW-DF2": 3.51, "RPBE": 2.8}, "agreement": "The slab's 3 methods with dispersion agree on the sign, and span 0.27 eV, or 8% of r²SCAN+rVV10's value. RPBE, without dispersion, has the same sign as r²SCAN+rVV10.", "zero_point_term_to_add_eV": {"r²SCAN+rVV10": -0.14}}, {"quantity": "reaction energy before anything leaves", "definition": "The energy of the path's end less that of the surface before the step.", "eV": {"r²SCAN+rVV10": 3.17, "HSE06-D3(BJ)": 3.4, "rev-vdW-DF2": 3.35, "RPBE": 2.87}, "agreement": "The slab's 3 methods with dispersion agree on the sign, and span 0.23 eV, or 7% of r²SCAN+rVV10's value. RPBE, without dispersion, has the same sign as r²SCAN+rVV10.", "zero_point_term_to_add_eV": {"r²SCAN+rVV10": -0.13}}, {"quantity": "desorption energy of what leaves", "definition": "The energy of the products apart less that of the path's end. It includes the surface's relaxation afterwards, and no barrier to it was searched for.", "eV": {"r²SCAN+rVV10": 0.15, "HSE06-D3(BJ)": 0.19, "rev-vdW-DF2": 0.16, "RPBE": -0.07}, "agreement": "The slab's 3 methods with dispersion agree on the sign, and span 0.04 eV, or 27% of r²SCAN+rVV10's value. RPBE, without dispersion, has the opposite sign to r²SCAN+rVV10.", "zero_point_term_to_add_eV": {"r²SCAN+rVV10": 0.0}}], "notes": ["Where two minima follow each other on the path, the saddle between them wasn't located. They can differ in conformation or in bonding.", "No rate is given, since the barrier or the vibrations that were calculated don't support one.", "HSE06-D3(BJ)'s exact exchange is on VASP's coarser grid (PRECFOCK = Fast). "], "states": {"about": "All of these are r²SCAN+rVV10's, unless a key names another method. An atom's number is its place in the cell, and a bonded neighbour is any atom within about 1.3 times the sum of the covalent radii, which at a saddle can be a mere contact. Energies count from the surface before the step, with any arriving gas far away. An imaginary wavenumber is from DFT's curvature along a direction that the optimiser's model gave, so its size is roughly a lower limit. Stiff vibrations are the harmonic ones above 1300 cm⁻¹, of the atoms around the reacting bonds alone. An atom's moment is that within its Voronoi cell. A slab's gap and edges are those of the whole thin slab at its k-points, surface states and underside included, so they aren't the material's own. Those points omit Γ, so they can overstate even the slab's gap, and serve only to compare states. Where a molecule has no bound empty level, its LUMO is a state of its box. The dipole is the whole cell's, and is positive where its positive end is on top. Bader's charges are from VASP's smooth valence density, in basins that critic2 found, and in tests lay up to 0.23 e from those of our DFT code (about 6% of Si's, and 10% of H's). ", "in_order": [{"state": "the surface before the step", "is": "a minimum", "energy_eV": 0.0, "lengths_Å": {"C120–H119": 3.13, "C6–C120": 1.55, "C1–H119": 1.1}, "stiff_vibrations_per_cm": [1383, 1482, 1484, 2980, 2994, 3041, 3042], "bonded_neighbours_Å": {"C1": "H119 1.10, Si23 1.87, Si13 1.87, Si16 1.88", "C6": "C120 1.55, Si17 1.88, Si20 1.88, Si16 1.88", "H119": "C1 1.10", "C120": "H121 1.10, H122 1.10, H123 1.10, C6 1.55"}, "bader_charges_e": {"C1": -2.1, "C6": -2.04, "H119": 0.01, "C120": 0.0}, "gap_eV": {"r²SCAN+rVV10": 3.22, "HSE06-D3(BJ)": 3.8}, "band_edges_from_the_vacuum_eV": {"r²SCAN+rVV10": {"highest_filled": -4.23, "lowest_empty": -1.01}, "HSE06-D3(BJ)": {"highest_filled": -4.62, "lowest_empty": -0.81}}, "dipole_e_Å": 1.08}, {"state": "the path's start", "is": "a minimum", "energy_eV": 0.0, "lengths_Å": {"C120–H119": 3.12, "C6–C120": 1.55, "C1–H119": 1.1}}, {"state": "intermediate 1", "is": "a minimum", "energy_eV": 3.47, "lengths_Å": {"C120–H119": 2.53, "C6–C120": 4.21, "C1–H119": 1.1}}, {"state": "the saddle", "is": "a saddle", "energy_eV": 3.78, "lengths_Å": {"C120–H119": 1.42, "C6–C120": 4.09, "C1–H119": 1.28}, "angles_deg": {"C6–C120–H119": 50, "C1–H119–C120": 178}, "imaginary_wavenumber_per_cm": 1309, "stiff_vibrations_per_cm": [1406, 1411, 3056, 3202, 3206], "bonded_neighbours_Å": {"C1": "H119 1.28, Si16 1.86, Si23 1.86, Si13 1.86", "C6": "Si17 1.84, Si16 1.84, Si20 1.84", "H119": "C1 1.28", "C120": "H123 1.09, H121 1.09, H122 1.09"}, "bader_charges_e": {"C1": -2.2, "C6": -2.21, "H119": 0.15, "C120": -0.15}, "moments_muB": {"cell": 2.0, "C6": 0.73, "C120": 0.38, "C1": 0.31}, "gap_eV": {"r²SCAN+rVV10": 1.27, "HSE06-D3(BJ)": 1.92}, "dipole_e_Å": 1.03}, {"state": "intermediate 2", "is": "a minimum", "energy_eV": 3.18, "lengths_Å": {"C120–H119": 1.09, "C6–C120": 4.63, "C1–H119": 2.74}}, {"state": "the path's end", "is": "a minimum", "energy_eV": 3.17, "lengths_Å": {"C120–H119": 1.09, "C6–C120": 3.56, "C1–H119": 2.92}, "bonded_neighbours_Å": {"C1": "Si16 1.84, Si23 1.84, Si13 1.84", "C6": "Si20 1.84, Si16 1.84, Si17 1.84", "H119": "C120 1.09", "C120": "H123 1.09, H122 1.09, H119 1.09, H121 1.09"}, "bader_charges_e": {"C1": -2.21, "C6": -2.21, "H119": -0.04, "C120": 0.12}, "moments_muB": {"cell": 2.0, "C1": 0.72, "C6": 0.71}, "gap_eV": {"r²SCAN+rVV10": 1.28, "HSE06-D3(BJ)": 1.93}, "dipole_e_Å": 0.98}, {"state": "the surface after the step", "is": "a minimum", "bonded_neighbours_Å": {"C1": "Si16 1.84, Si23 1.84, Si13 1.84", "C6": "Si16 1.84, Si20 1.84, Si17 1.84"}, "bader_charges_e": {"C1": -2.21, "C6": -2.21}, "moments_muB": {"cell": 2.0, "C1": 0.74, "C6": 0.74}, "gap_eV": {"r²SCAN+rVV10": 1.25, "HSE06-D3(BJ)": 1.89}, "band_edges_from_the_vacuum_eV": {"r²SCAN+rVV10": {"highest_filled": -4.39, "lowest_empty": -3.14}, "HSE06-D3(BJ)": {"highest_filled": -4.74, "lowest_empty": -2.85}}, "dipole_e_Å": 0.99}, {"state": "the leaving gas", "is": "a molecule of CH₄", "lengths_Å": {"C120–H119": 1.09}, "bonded_neighbours_Å": {"H119": "C120 1.09", "C120": "H122 1.09, H123 1.09, H121 1.09, H119 1.09"}, "bader_charges_e": {"H119": -0.01, "C120": 0.07}, "homo_lumo_gap_eV": {"r²SCAN+rVV10": 9.68, "HSE06-D3(BJ)": 10.15}}]}, "structures": {"about": "Positions in Å of the reacting groups and the atoms that hold them, with the vacuum along +z. The slab is periodic in its plane, so two bonded atoms may be printed a cell apart. The minima and saddles are r²SCAN+rVV10's.", "the path's start": "C1 3.55 0.00 15.64; C6 3.55 3.08 15.69; Si13 1.78 0.00 15.05; Si16 4.44 1.54 15.04; Si17 1.78 3.08 15.04; Si20 4.44 4.61 15.04; Si23 4.44 -1.54 15.04; H119 3.56 -0.01 16.74; C120 3.55 3.07 17.24; H121 3.05 3.96 17.65; H122 3.04 2.19 17.65; H123 4.57 3.07 17.65", "the saddle": "C1 3.55 -0.01 15.59; C6 3.55 3.07 15.49; Si13 1.77 0.00 15.04; Si16 4.45 1.53 15.05; Si17 1.76 3.07 15.05; Si20 4.44 4.62 15.05; Si23 4.44 -1.54 15.05; H119 3.54 0.01 16.87; C120 3.50 0.09 18.29; H121 3.44 1.16 18.47; H122 2.60 -0.47 18.55; H123 4.43 -0.38 18.60", "the path's end": "C1 3.55 -0.01 15.49; C6 3.55 3.08 15.49; Si13 1.76 0.00 15.05; Si16 4.45 1.54 15.06; Si17 1.76 3.07 15.05; Si20 4.45 4.63 15.05; Si23 4.45 -1.55 15.05; H119 3.61 0.86 18.28; C120 3.78 1.81 18.80; H121 3.67 2.62 18.08; H122 3.05 1.92 19.60; H123 4.78 1.82 19.22"}, "notes_on_the_results": {"doubts": ["C6–C120 parted between the path's start and intermediate 1, where no saddle was located, so the saddles given are those of other parts of the step.", "Intermediate 1 lies 3.47 eV above the path's start. No path up to it was converged, so a higher saddle may lie there.", "The total spin changes between intermediate 1 and the saddle. The crossing between the spin states wasn't calculated, and may lie higher or slow the step."]}, "run_times": ["relaxations with the learned potential PET-MAD and D3(BJ) (123 atoms): 30 s on 8 vCPUs (AMD EPYC).", "search for the step's paths with the learned potential PET-MAD and D3(BJ) (123 atoms): 2,715 s on 16 vCPUs (AMD EPYC).", "r²SCAN+rVV10 relaxation in VASP, with the learned potential PET-MAD choosing the steps, 4 runs (118 to 123 atoms): 403 to 1,738 s each on 32 vCPUs (AMD EPYC).", "r²SCAN+rVV10 single point in VASP, after a rough start in RPBE, 13 runs (118 to 123 atoms): 293 to 4,337 s each on 32 vCPUs (AMD EPYC, Intel Xeon).", "r²SCAN+rVV10 search for saddles and their ends in VASP, with the learned potential PET-MAD choosing the steps, 2 runs (123 atoms): 34,121 to 87,318 s each on 32 vCPUs (AMD EPYC, Intel Xeon).", "r²SCAN+rVV10 relaxation of a molecule in VASP, with the learned potential PET-MAD choosing the steps (5 atoms): 88 s on 8 vCPUs (Intel Xeon).", "r²SCAN+rVV10 single point of a molecule in VASP, after a rough start in RPBE (5 atoms): 87 s on 8 vCPUs (AMD EPYC).", "rev-vdW-DF2 single point of a molecule in VASP, after a rough start in RPBE (5 atoms): 33 s on 8 vCPUs (AMD EPYC).", "RPBE single point of a molecule in VASP, after a rough start in RPBE (5 atoms): 20 s on 8 vCPUs (AMD EPYC).", "HSE06-D3(BJ) single point of a molecule in VASP, after a rough start in RPBE (5 atoms): 29 s on 8 vCPUs (AMD EPYC).", "rev-vdW-DF2 single point in VASP, after a rough start in RPBE (123 atoms): 482 s on 16 vCPUs (AMD EPYC).", "RPBE single point in VASP, after a rough start in RPBE (123 atoms): 245 s on 16 vCPUs (AMD EPYC).", "HSE06-D3(BJ) single point in VASP, after a rough start in RPBE, 4 runs (118 to 123 atoms): 2,182 to 6,525 s each on 32 vCPUs (AMD EPYC).", "rev-vdW-DF2 single point in VASP, after a rough start in RPBE, 3 runs (118 to 123 atoms): 262 to 344 s each on 32 vCPUs (Intel Xeon).", "RPBE single point in VASP, after a rough start in RPBE, 3 runs (118 to 123 atoms): 285 to 321 s each on 32 vCPUs (AMD EPYC, Intel Xeon).", "r²SCAN+rVV10 force constants by finite differences in VASP, 4 runs (118 to 123 atoms): 7,781 to 24,084 s each on 32 vCPUs (AMD EPYC, Intel Xeon).", "r²SCAN+rVV10 force constants by finite differences in VASP (5 atoms): 575 s on 8 vCPUs (AMD EPYC)."]}